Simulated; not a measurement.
{"formula": "C12H20Si2", "space_group": "C222_1", "property": "refractive index and optical absorption", "method": {"name": "r²SCAN+rVV10 by independent particles, moved to HSE06's gap, without excitons, local fields, phonons or spin–orbit coupling", "program": "dft", "known_error": "In our tests on three crystals of molecules or rare-gas atoms the refractive index was 6 to 9% too high, partly because their relaxed cells are denser than the measured ones."}, "notes": ["Local fields, which are strong in a molecule or a molecular ion, would lower the index most along its bonds, and can halve the birefringence.", "The onsets rest on HSE06's gap, which is too narrow in such crystals, and leave out excitons, which lower a real edge and so take back much of that error, or reverse it. In our two tests, that gap lay 0.3 and 0.4 eV above the measured edge of absorption.", "The remaining notes are on the crystal's structure and ground state.", "In a crystal of molecules, the gap in r²SCAN+rVV10 was typically 35 to 45% narrower than by G₀W₀ in our tests."], "structure": {"cell": {"a": 9.882, "b": 10.359, "c": 12.468}, "sites": [["Si", "8c", 0.028, 0.2048, 0.1582], ["C", "8c", 0.0299, 0.2671, 0.8075], ["C", "8c", 0.0787, 0.3723, 0.1166], ["C", "8c", 0.0994, 0.1472, 0.832], ["C", "8c", 0.1189, 0.1482, 0.4241], ["C", "8c", 0.1419, 0.0394, 0.848], ["C", "8c", 0.1796, 0.0933, 0.1337], ["H", "8c", -0.0073, 0.438, 0.1257], ["H", "8c", 0.0526, 0.2802, 0.6347], ["H", "8c", 0.0961, 0.3511, 0.8169], ["H", "8c", 0.0893, 0.1306, 0.5072], ["H", "8c", 0.1114, 0.3759, 0.0328], ["H", "8c", 0.1605, 0.0582, 0.3926], ["H", "8c", 0.1619, 0.4081, 0.1663], ["H", "8c", 0.1986, 0.2214, 0.4226], ["H", "8c", 0.2143, 0.1082, 0.0511], ["H", "8c", 0.2618, 0.1227, 0.1874]], "relaxed_in": "r²SCAN+rVV10", "starting_structure": "a measured one from the Crystallography Open Database"}, "values": {"refractive_index_at_long_wavelengths": 1.69, "electronic_permittivity": 2.86, "refractive_index_at_589_nm": 1.72, "refractive_index_at_589_nm_by_polarisation": {"along a": 1.65, "along b": 1.85, "along c": 1.64}, "birefringence_at_long_wavelengths": 0.196, "birefringence_at_589_nm": 0.215, "abbe_number": 38, "onset_of_direct_absorption_at_1_per_μm_eV": 6.14, "onset_above_band_gap_eV": 0.09, "onset_of_direct_absorption_at_10_per_μm_eV": 6.39, "direct_absorption_at_589_nm_per_μm": 0, "efficiency_of_an_ideal_solar_cell_0.5_μm_thick_by_direct_absorption_percent": 0.0}, "ground_state": {"method": "r²SCAN+rVV10", "program": "dft", "energy_above_hull_meV_per_atom": 202, "magnetic_order": "none"}, "notes_on_the_results": {"notes": ["Every transition is moved up by 0.92 eV, which makes the least direct gap 6.06 eV, as in HSE06. That is also its band gap, to within 0.02 eV.", "The transition across r²SCAN+rVV10's least direct gap, at Γ, is weak: its Kane energy 2|p|²/m is 0.02 eV, as a mean over polarisations (0.02 along a, 0.04 along b and 0.00 along c). That is summed over the 2 transitions within about 0.03 eV of the lowest. The first transition at that point whose mean Kane energy is 1 eV or more lies 0.39 eV higher.", "The polarisations' onsets lie close together: their spread, from where one reaches 1 per μm to where all do, is 0.05 eV.", "Up to 13 eV, the mean ε₂, smoothed by 0.1 eV, has peaks of 4.3 at 7.2 eV and 2.9 at 8.7 eV.", "The remaining notes are on the crystal's structure and ground state.", "Its volume ends 8% smaller than in the measured structure from which it began. The calculation leaves out thermal and zero-point expansion."]}, "run_times": {"this_property": ["HSE06 single point with band energies (68 atoms, 8 k-points, bands at 4 k-points): 38 s on 16 vCPUs (Intel Xeon).", "r²SCAN+rVV10 single point with independent-particle optics (68 atoms, 32 k-points, 235 bands, k·p interpolation between the k-points): 37 s on 16 vCPUs (AMD EPYC).", "r²SCAN+rVV10 single point with independent-particle optics (68 atoms, 32 k-points, 1 k-point for the optics, 108 empty bands): 29 s on 16 vCPUs (AMD EPYC).", "Together these used 28 vCPU-minutes."]}}